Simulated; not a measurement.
{"formula": "Sr2ZrO4", "space_group": "Pbam", "property": "surface energy and band edges", "of": {"face": "(0 1 0)", "termination": "SrO, with O at 1.41 Å beneath it as cut"}, "method": {"name": "r²SCAN on a slab, with HSE06 for the band edges that are marked so", "program": "dft", "known_error": "In our tests on ten faces, ionisation energies were on average 0.4 eV off in HSE06 and 0.8 in r²SCAN, and up to 1.1 and 1.7 too low (MgO), and seven faces' affinities 0.3 and 0.4 eV off on average, and up to 0.9 and 1.2; the surface energy is untested."}, "notes": ["The band edges are the crystal's own, and leave out the face's states in the gap.", "The cut breaks 29.3 Sr–O (2.49 to 2.95 Å) bonds per nm², for the two new faces together.", "The slab is bare and stoichiometric. A learned potential (PET-OMat) chose its cut and starting positions, from which r²SCAN relaxed it, with its middle held. A reconstruction may have been missed.", "The remaining notes are on the crystal's structure and ground state.", "The gap in r²SCAN is typically 20 to 30% too narrow, by our tests."], "caution": "Some of these results are doubtful; see the notes after them.", "structure": {"cell": {"a": 6.052, "b": 10.252, "c": 3.381}, "sites": [["Sr", "4g", 0.0669, 0.3204, 0], ["Zr", "2b", 0, 0, 0.5], ["O", "4g", 0.2146, 0.0458, 0], ["O", "4h", 0.1322, 0.8139, 0.5]], "relaxed_in": "r²SCAN", "starting_structure": "a calculated one from the Open Quantum Materials Database", "slab": {"atoms": 42, "thickness_A": 30.8, "surface_cell": {"a": 3.38, "b": 6.05, "gamma": 90.0}}}, "values": {"surface_energy_J_per_m2": 1.26, "ionisation_energy_eV": 4.42, "electron_affinity_eV": 0.35, "ionisation_energy_hse06_eV": 5.13, "electron_affinity_hse06_eV": 0.02, "gap_at_face_eV": 3.44, "empty_surface_states_below_conduction_bottom_eV": 0.63, "tensile_surface_stress_averaged_over_directions_N_per_m": -0.2, "outer_atoms_move_out_from_slab_middle_A": {"Sr": -0.2, "O": -0.1}}, "ground_state": {"method": "r²SCAN", "program": "dft", "energy_above_hull_meV_per_atom": 30, "magnetic_order": "none"}, "notes_on_the_results": {"notes": ["The lowest of the face's empty states lies only 0.98 eV under the vacuum level, and so may reach well outside the face.", "The remaining notes are on the crystal's structure and ground state.", "Another structure of this formula, one built by analogy in space group P4_2/ncm, lies 15 meV per atom below the crystal."]}, "run_times": {"this_property": ["The learned potential PET-OMat, first guess at the structure, which DFT may not use (14 atoms): 9 s on 4 vCPUs (AMD EPYC).", "The learned potential PET-OMat, screening and relaxations of candidate slabs, 3 runs (at most 128 atoms): from 47 s (1 face) to 6.8 min (14 faces) on 16 vCPUs, summing to 8.7 min.", "r²SCAN relaxation in a fixed cell, 6 runs (cell with vacuum): from 20 s (28 atoms, 15 k-points, 7 steps) to 74 s (84 atoms, 6 k-points, 7 steps) on 16 vCPUs (AMD EPYC), summing to 4.3 min.", "r²SCAN single point, 7 runs (cell with vacuum): from 16 s (56 atoms, 4 k-points) to 44 s (42 atoms, 24 k-points) on 16 vCPUs (AMD EPYC), summing to 3.4 min.", "r²SCAN single point, 5 runs: from 10 s (14 atoms, 72 k-points) to 54 s (28 atoms, 24 k-points, cell with vacuum) on 4 vCPUs (AMD EPYC), summing to 1.9 min.", "r²SCAN single point with band energies, 3 runs (cell with vacuum): from 55 s (84 atoms, 6 k-points, bands at 17 k-points) to 2.0 min (84 atoms, 6 k-points, bands at 14 k-points) on 16 vCPUs (AMD EPYC), summing to 4.3 min.", "r²SCAN single point with band energies, 2 runs (14 atoms, bands at 1 k-point): 10 s (30 k-points) and 10 s (32 k-points) on 4 vCPUs (AMD EPYC).", "HSE06 single point with band energies (14 atoms, 30 k-points, bands at 3 k-points): 20 s on 16 vCPUs (AMD EPYC).", "HSE06 single point, 3 runs (cell with vacuum): from 3.2 min (28 atoms, 8 k-points) to 70 min (56 atoms, 4 k-points) on 16 vCPUs (AMD EPYC), summing to 2.3 h.", "Together these used 42 vCPU-hours.", "These runs were for 3 cuts of its faces together."]}}